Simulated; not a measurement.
{"title": "Diffusion of Ga through NiAl, by Al vacancies", "series": ["Ga in intermetallic compounds, on a host atom's site", "Guests in NiAl, on the Al site"], "method": "Plane-wave PAW DFT in our DFT code, in a neutral periodic cell of the ideal crystal, of fixed size, at 0 K, with no zero-point energy or spin–orbit coupling. The learned potential PET-OMat-S 1.0 proposed starting structures, and gives none of the values. r²SCAN relaxed them with quicker settings: a 2×2×2 k-mesh, a smearing of 0.2 eV, coarser grids, larger cores for a host's late metals, and plane waves that fade out around 390 eV. r²SCAN's energies are single points at those structures, on a 6×6×6 mesh (interpolated from a coarser one) with that cutoff at 510 eV and a search for lower electronic and magnetic states, and are extrapolated from a smearing of 0.1 eV to none. PBEsol, RPBE and optB86b-vdW gave single points on the coarse mesh, with spin only where r²SCAN has moments and with those structures stretched to each one's own lattice, and take r²SCAN's correction for the mesh.", "search": "The potential found 9 forms and tried 47 paths between them. r²SCAN then made 16 relaxations, screened the saddles that could matter by single points, and made 3 climbing-image elastic bands, from bent starts. No saddle's vibrations were calculated. The search allows one vacancy, within 5.2 Å of the guest, and at most one host atom on a wrong site, so it leaves out clusters of vacancies. This is diffusion through the perfect lattice, while in a real film grain boundaries are often much faster.", "definitions": "The migration barrier is the highest saddle of the lowest path found on which the guest can travel without end, over the defect's lowest form. The pair has to travel as a whole, so the vacancy must also get round the guest, or leave it and come back. A binding energy is positive where the two attract. The activation energies are the highest saddle over the lone guest on its site, with and without the cost of making the vacancy, and hold at low temperature while few guests are paired. But where a vacancy costs less than the binding energy, most guests on these sites are paired in equilibrium, so the one with equilibrium vacancies counts from the pair, and equals the migration barrier. Clusters aren't allowed for. A guest that prefers another sort of site has to pay that difference too. A removed host atom goes to a reservoir at either of two limits. Each is where the host meets that pure element (face-centred cubic Ni; face-centred cubic Al) or, if that comes first, where the other element's vacancies cost nothing. Each method has its own limits, which are named as in r²SCAN. These are outer bounds, which ignore antisites, the host's other compounds and any that the guest would form. A relaxation volume is by how much the defect would swell a free crystal, and directions are on the conventional cell's three axes.", "known_errors": "Against measurements, the main method's activation energies with equilibrium vacancies, taken at a pure element's chemical potential or midway between the two and not at these records' narrower limits, were 51% off on average (2.25 eV, and at worst 101% too high, for Mo in MoSi₂) for 10 cases in TiC, ZrC, NbC, NiAl, MoSi₂, TiSi₂, CoSi₂ and TiN, and 9 were too high. That misses our mark for the values. The other functionals erred alike. The cell's size and the search's limits explain a part. The rest, which wasn't tested, is probably that real samples are off stoichiometry, and diffuse by clusters of defects or along boundaries. So diffusion in a real film may be many decades faster. The barrier wasn't checked apart from the other terms. In tests, a final mesh 1.6 times as dense moved 9 barriers by 0.01 eV on average (0.4% of their size, and 0.03 eV at most), and 21 vacancies' formation energies by 0.03 eV on average (1.4% of their size, and 0.13 eV at most). Cells of twice the size moved 14 barriers by 0.09 eV on average (3.0% of their size, and 0.39 eV at most), and 12 vacancies' formation energies by 0.07 eV on average (2.3% of their size, and 0.29 eV at most). VASP in our DFT code's place moved 7 barriers by 0.01 eV on average (0.3% of their size, and 0.02 eV at most), and 4 vacancies' formation energies by 0.01 eV on average (0.3% of their size, and 0.02 eV at most). The search can miss a lower path or form. Of 53 routes that a test searched again, twice as hard and with other potentials, 4 ended with a saddle or a resting form over 0.1 eV lower, and 2 with one that much higher, by up to 23% of the barrier. Binding energies are less sure in proportion. The denser mesh moved 7 of them by 0.03 eV on average (9% of their size, and 0.06 eV at most), and the larger cells moved 10 by 0.04 eV (10%, and 0.14 eV at most).", "doubts": ["Some of these results are doubtful; see the notes after them."], "host": {"name": "NiAl", "structure": "CsCl type", "space_group": "Pm-3m (221)", "r²SCAN lattice constants, Å": [2.864, 2.864, 2.864], "r²SCAN bulk modulus, GPa": 176, "supercell": "108 sites, at least 12.15 Å from their images", "formation energy, eV per atom": {"r²SCAN": -0.67, "PBEsol": -0.67, "RPBE": -0.64, "optB86b-vdW": -0.66}, "r²SCAN mean Bader charges, e": {"Ni": -1.94, "Al": 1.94}, "r²SCAN chemical potentials, in eV from the pure elements'": {"Ni-rich": {"Ni": 0.0, "Al": -1.35}, "Al-rich (where Ni vacancies cost nothing)": {"Ni": -1.06, "Al": -0.29}}}, "values": {"migration barrier, eV": {"r²SCAN": 2.08, "PBEsol": 1.99, "RPBE": 1.73, "optB86b-vdW": 1.8}, "vacancy's formation energy, eV": {"against pure Al": {"r²SCAN": 2.3, "PBEsol": 2.22, "RPBE": 2.09, "optB86b-vdW": 2.13}, "Ni-rich": {"r²SCAN": 0.96, "PBEsol": 0.88, "RPBE": 0.81, "optB86b-vdW": 0.82}, "Al-rich (where Ni vacancies cost nothing)": {"r²SCAN": 2.01, "PBEsol": 2.0, "RPBE": 1.86, "optB86b-vdW": 1.88}}, "activation energy with equilibrium vacancies, eV": {"Ni-rich": {"r²SCAN": 2.94, "PBEsol": 2.78, "RPBE": 2.45, "optB86b-vdW": 2.53}, "Al-rich (where Ni vacancies cost nothing)": {"r²SCAN": 3.99, "PBEsol": 3.89, "RPBE": 3.49, "optB86b-vdW": 3.59}}, "the lone vacancy": "It rebuilds itself, which gains 0.47 eV in r²SCAN with the quicker settings. Empty or shared site: Ni. An atom of Ni stands on a site of Al.", "binding energy of the lowest pair, eV": {"r²SCAN": 0.1, "PBEsol": 0.09, "RPBE": 0.1, "optB86b-vdW": 0.09}, "activation energy at a fixed concentration of vacancies, eV": {"r²SCAN": 1.98, "PBEsol": 1.9, "RPBE": 1.64, "optB86b-vdW": 1.71}, "the path's highest hop that moves the guest": {"in which": "the guest moves 2.76 Å", "its top over the lowest pair, eV": {"r²SCAN": 1.69, "PBEsol": 1.66, "RPBE": 1.35, "optB86b-vdW": 1.46}}, "directions": "That barrier is for travel in all three dimensions.", "agreement": "r²SCAN, PBEsol, RPBE and optB86b-vdW put the migration barrier from 1.73 to 2.08 eV, a spread of 17% of r²SCAN's value."}, "rates": {"about": "Each is log₁₀ of a rate in s⁻¹, as ν exp(−E/kT) with that functional's energy. ν is 6 THz, the frequency in a sine-shaped well of the limiting hop's r²SCAN height, length and mass. That leaves out the entropy and the number of equivalent hops, which can add two or more decades, and an error of 0.1 eV is 0.75 decades at 400 °C.", "one pair's passages over the highest saddle": {"100 °C": {"r²SCAN": -15.4, "PBEsol": -14.1, "RPBE": -10.6, "optB86b-vdW": -11.6}, "400 °C": {"r²SCAN": -2.8, "PBEsol": -2.1, "RPBE": -0.2, "optB86b-vdW": -0.7}, "800 °C": {"r²SCAN": 3.0, "PBEsol": 3.4, "RPBE": 4.6, "optB86b-vdW": 4.3}}}, "the lowest form, in r²SCAN": {"form": "The guest is on a site of Al, 0.07 Å from its centre. Empty or shared site: Ni (2.4 Å from the guest). An atom of Ni (3.9 Å from the guest) stands on a site of Al.", "guest's nearest atoms' distances, Å": {"Ni": [2.48, 2.48, 2.48, 2.48, 2.48, 2.48, 2.55], "Al": [2.78, 2.78, 2.79, 2.91, 2.91, 2.92]}, "guest's Bader charge, e": 0.07, "guest's Bader volume, Å³": 13.7, "guest's moment, μB": 0.0, "relaxation volume, Å³": -6.4, "atoms around the guest (x y z from it, Å)": "Ni -1.50 1.41 -1.38; Ni 1.41 -1.50 -1.38; Ni -1.44 1.40 1.45; Ni 1.40 -1.44 1.45; Ni -1.45 -1.45 -1.39; Ni 1.37 1.37 1.55; Ni -1.47 -1.47 1.47; Al 0.12 2.78 -0.01; Al 2.78 0.11 -0.01; Al 0.00 0.00 -2.79; Al -2.91 -0.04 0.05; Al -0.04 -2.91 0.05; Al -0.05 -0.05 2.92"}, "the highest saddle, in r²SCAN": {"on a hop in which": "an atom of Al moves 2.8 Å", "that atom's nearest atoms' distances, Å": {"Ni": [2.27, 2.28, 2.29, 2.29]}, "guest's nearest atoms' distances, Å": {"Ni": [2.45, 2.45, 2.45, 2.46, 2.51, 2.51, 2.51, 2.51], "Al": [2.83, 2.87, 2.9, 2.91, 2.91, 3.18]}, "guest's Bader charge, e": 0.21, "guest's Bader volume, Å³": 12.5, "guest's moment, μB": 0.0, "relaxation volume, Å³": 0.1, "atoms around the guest (x y z from it, Å)": "Ni -1.21 1.41 -1.59; Ni -1.40 -1.42 -1.43; Ni -1.40 -1.42 1.42; Ni -1.23 1.41 1.59; Ni 1.48 1.41 1.45; Ni 1.47 -1.46 1.41; Ni 1.47 -1.46 -1.42; Ni 1.48 1.41 -1.45; Al 0.01 2.83 0.00; Al 0.01 -2.87 0.00; Al 0.06 -0.06 2.90; Al 2.91 -0.02 0.00; Al 0.07 -0.06 -2.91; Al -2.86 1.39 -0.02"}, "path": {"about": "Energies here are r²SCAN's with the quicker settings, over form A, which is the lowest with the final ones. These hops can be repeated without end, and each round advances the guest by 2.03 Å along [1 -1 0] on average.", "forms": {"A": {"energy, eV": 0.0, "form": "The guest is on a site of Al, 0.07 Å from its centre. Empty or shared site: Ni (2.4 Å from the guest). An atom of Ni (3.9 Å from the guest) stands on a site of Al."}, "B": {"energy, eV": 0.58, "form": "The guest is on a site of Al, 0.01 Å from its centre. Empty site: Al (4.0 Å from the guest)."}, "C": {"energy, eV": 0.46, "form": "The guest is on a site of Al, 0.05 Å from its centre. Empty site: Al (2.8 Å from the guest)."}}, "hops": [{"from": "A", "to": "B", "in which": "an atom of Ni moves 2.36 Å", "top, eV": 1.08}, {"from": "B", "to": "C", "in which": "an atom of Al moves 2.8 Å", "top, eV": 2.06}, {"from": "C", "to": "C", "in which": "the guest moves 2.76 Å", "top, eV": 1.67}, {"from": "C", "to": "B", "in which": "an atom of Al moves 2.8 Å", "top, eV": 2.06}, {"from": "B", "to": "A", "in which": "an atom of Ni moves 2.36 Å", "top, eV": 1.08}]}, "notes_on_the_results": {"doubts": ["A host atom's hop limits the path, and atoms can take wrong sites well under its top. Cycles with two host atoms on wrong sites weren't tried, so the barrier is an upper bound."]}, "run_times": ["r²SCAN relaxation of the perfect supercell, in our DFT code (108 atoms): 32 s on 16 vCPUs (AMD EPYC).", "r²SCAN single points at the full cutoff, on the fine mesh with a search for lower electronic states, and on the coarse mesh, in our DFT code, 6 runs (107 to 108 atoms): 1,017 to 2,181 s each on 16 vCPUs (AMD EPYC, Intel Xeon).", "single points in PBEsol, RPBE, optB86b-vdW, in our DFT code, 4 runs (107 to 108 atoms): 93 to 630 s each on 8 vCPUs (AMD EPYC, Intel Xeon).", "relaxations of a reference crystal or molecule in each functional, in our DFT code, 8 runs (1 to 8 atoms): 6 to 79 s each on 8 vCPUs (AMD EPYC, Intel Xeon).", "a search for forms and paths with the learned potential PET-OMat-S 1.0, which only proposes structures (107 atoms): 479 s on 8 vCPUs (Intel Xeon).", "a stretch of the search for the lowest path, which is many r²SCAN relaxations and elastic bands, in our DFT code (107 atoms): 1,304 s on 16 vCPUs (Intel Xeon).", "a search for single sites' forms with the learned potential PET-OMat-S 1.0, which only proposes structures, 2 runs (107 to 108 atoms): 63 to 195 s each on 4 vCPUs (AMD EPYC).", "r²SCAN relaxations of one site, in our DFT code, 2 runs (107 to 108 atoms): 54 to 80 s each on 8 vCPUs (AMD EPYC).", "r²SCAN single points at the full cutoff, on the fine mesh with a search for lower electronic states, and on the coarse mesh, in our DFT code (108 atoms): 753 s on 32 vCPUs (Intel Xeon)."]}